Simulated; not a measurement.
{"formula": "Sc3SbO7", "space_group": "C222_1", "property": "Bader charges", "method": {"name": "r²SCAN, with Bader's analysis of the density", "program": "our DFT code", "known_error": "In our tests on over 100 crystals, our DFT code's and VASP's mean charges of an element differed by 0.01 e in the median, and by about 0.3 e at most, in perchlorates, where our DFT code's match a calculation with all the electrons."}, "notes": ["Sites are numbered by element in the order of the structure's list, and are given only where an element's atoms differ by 0.05 e or more.", "A Bader charge is not an oxidation state: in a salt it's usually smaller, and in an alloy it also counts how the atoms share the space.", "Our own script averages the atoms' charges, and gives any maximum of the density on a bond between two like atoms of a non-metal or metalloid to those atoms.", "The values leave out spin–orbit coupling.", "The remaining notes are on the crystal's structure and ground state.", "The gap in r²SCAN is typically 20 to 30% too narrow, by our tests."], "values": {"mean_charges_e": {"Sc": 2.14, "Sb": 3.13, "O": -1.36}, "charges_of_unlike_sites_e": {"O1": -1.42, "O2": -1.36, "O3": -1.35, "O4": -1.36, "O5": -1.35}, "mean_basin_volumes_Å3": {"Sc": 8.7, "Sb": 8.6, "O": 13.1}}, "structure": {"cell": {"a": 7.142, "b": 9.998, "c": 7.087}, "sites": [["Sc", "4a", 0.0268, 0, 0], ["Sc", "8c", 0.2326, 0.2635, 0.7546], ["Sb", "4a", 0.5009, 0, 0], ["O", "4b", 0, 0.1282, 0.25], ["O", "4b", 0, 0.5812, 0.25], ["O", "4b", 0, 0.857, 0.25], ["O", "8c", 0.1942, 0.3681, 0.0399], ["O", "8c", 0.2096, 0.3755, 0.4679]], "relaxed_in": "r²SCAN", "starting_structure": "a calculated one from the Alexandria database"}, "ground_state": {"method": "r²SCAN", "program": "our DFT code", "energy_above_hull_meV_per_atom": 58, "magnetic_order": "none"}, "run_times": {"this_property": ["Our DFT code, r²SCAN single point with Bader charges (22 atoms, 144 k-points): 54 s on 4 vCPUs (AMD EPYC)."]}}